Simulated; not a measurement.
{"formula": "PdGeO4", "space_group": "C2/m", "property": "Seebeck coefficient against doping and temperature", "of": {"carriers": "holes"}, "method": {"name": "Boltzmann equation at a constant relaxation time, on HSE06's bands with spin–orbit coupling, as our own script fitted them to its levels and r²SCAN's", "program": "The DFT code and BoltzTraP2 26.3.1", "known_error": "In our only tests with gaps over 1 eV in r²SCAN, on three oxides and TiCoSb, whose gaps reach 2.2 eV, it fell short of all 14 measured coefficients, typically by a third."}, "notes": ["BoltzTraP2 interpolated the bands from 680 k-points that symmetry leaves distinct, and misses further points near the edges by about 1 meV.", "Each mass is that of one parabolic band with as many holes and the same conductivity or Seebeck coefficient.", "The values without an axis are for grains of all orientations side by side. In so low a symmetry the axes are the conductivity's principal ones, which are found anew at each doping and temperature.", "While one sign of carrier conducts, the coefficient depends on how the relaxation time changes with energy, and not on its length. The second set of values has scattering in proportion to the density of states, which in doped crystals missed measurements by more, nearly always falling short, and sometimes had the wrong sign.", "Doping only moves the Fermi level in the static crystal's bands, which is crude at 10²¹ per cm³. Phonon drag and polarons are left out, and whether the crystal can be so doped or so heated isn't calculated.", "The remaining notes are on the crystal's structure and ground state.", "In our tests on compounds of Rh, Ir, Pd, Pt or Au with oxygen or a halogen, the gap in r²SCAN+rVV10 was typically 30 to 50% narrower than HSE06's, which may itself be too wide."], "caution": "Some of these results are doubtful; see the notes after them.", "structure": {"cell": {"a": 8.943, "b": 2.937, "c": 5.132, "beta": 101}, "sites": [["Pd", "2a", 0, 0, 0], ["Ge", "2d", 0, 0.5, 0.5], ["O", "4i", 0.1097, 0, 0.3792], ["O", "4i", 0.3891, 0, 0.1441]], "relaxed_in": "r²SCAN+rVV10", "starting_structure": "a calculated one from the Alexandria database"}, "values": {"net_doping_per_cm3": [1e+18, 1e+19, 1e+20, 1e+21], "seebeck_coefficient_microvolt_per_K": {"300 K": [692, 494, 300, 128], "600 K": [788, 590, 392, 204], "900 K": [843, 645, 447, 254]}, "seebeck_coefficient_with_scattering_by_density_of_states_microvolt_per_K": {"300 K": [626, 428, 236, 80], "600 K": [723, 525, 328, 144], "900 K": [782, 584, 386, 196]}, "seebeck_coefficient_by_axis_microvolt_per_K": {"best conducting": {"300 K": [694, 496, 301, 125], "600 K": [777, 579, 381, 190], "900 K": [826, 628, 430, 236]}, "second": {"300 K": [683, 485, 291, 125], "600 K": [794, 596, 399, 215], "900 K": [852, 654, 456, 263]}, "third": {"300 K": [702, 504, 309, 139], "600 K": [811, 613, 416, 228], "900 K": [874, 676, 478, 285]}}, "conductivity_over_relaxation_time_1e18_per_ohm_m_s": {"300 K": [0.011, 0.11, 1.1, 9.7], "600 K": [0.0088, 0.088, 0.87, 8.2], "900 K": [0.0074, 0.074, 0.74, 7.0]}, "conductivity_over_relaxation_time_by_axis_1e18_per_ohm_m_s": {"best conducting": {"300 K": [0.018, 0.18, 1.8, 17], "600 K": [0.015, 0.15, 1.4, 13], "900 K": [0.011, 0.11, 1.1, 11]}, "second": {"300 K": [0.0081, 0.081, 0.79, 6.8], "600 K": [0.0066, 0.066, 0.65, 6.2], "900 K": [0.0058, 0.058, 0.58, 5.6]}, "third": {"300 K": [0.0055, 0.055, 0.55, 5.3], "600 K": [0.0051, 0.051, 0.51, 5.0], "900 K": [0.0049, 0.049, 0.49, 4.9]}}, "fermi_level_below_the_valence_band_top_eV": {"300 K": [-0.14, -0.08, -0.02, 0.06], "600 K": [-0.35, -0.23, -0.11, 0.03], "900 K": [-0.58, -0.4, -0.22, -0.03]}, "conductivity_mass_in_electron_masses": {"300 K": [2.7, 2.7, 2.7, 2.9], "600 K": [3.2, 3.2, 3.2, 3.4], "900 K": [3.8, 3.8, 3.8, 4.0]}, "seebeck_mass_in_electron_masses": {"300 K": [4.7, 4.7, 4.7, 4.9], "600 K": [4.9, 4.9, 4.9, 5.0], "900 K": [5.0, 5.0, 5.0, 5.0]}, "highest_power_factor_over_relaxation_time_1e10_W_per_m_K2_s": {"300 K": 16, "600 K": 34, "900 K": 46}, "doping_at_that_power_factor_per_cm3": {"300 K": 8e+20, "600 K": 1e+21, "900 K": 1e+21}, "seebeck_coefficient_at_that_power_factor_microvolt_per_K": {"300 K": 142, "600 K": 204, "900 K": 254}, "gap_of_these_bands_eV": 3.12}, "ground_state": {"method": "r²SCAN+rVV10", "program": "dft", "energy_above_hull_meV_per_atom": 95, "magnetic_order": "none"}, "notes_on_the_results": {"notes": ["The bands are r²SCAN's, corrected by a fit to HSE06's own levels at 96 k-points. Near the edges the fit misses a point that is left out of it by about 8 meV, on average.", "The bands have a gap of 3.12 eV, against a gap of 1.85 eV in r²SCAN with spin–orbit coupling.", "Within 0.3 eV of their top, the valence bands have maxima at a point near k = (0, 0.35, 0.5) (2 valleys). Here k is in the reciprocal axes of the conventional cell. Valleys with a barrier of under 15 meV between them count as one.", "The highest power factor is sought among the dopings of 10¹⁷ to 10²¹ per cm³ that give the coefficient the carriers' own sign, and leave the Fermi level within 0.5 eV of the gap. At 600 and 900 K it is still rising at one of those limits."]}, "run_times": {"this_property": ["r²SCAN single point, 2 runs (6 atoms): 5 s (128 k-points) and 9 s (648 k-points) on 4 vCPUs (AMD EPYC).", "r²SCAN single point with band energies, 3 runs (6 atoms, 128 k-points): from 6 s (bands at 45 k-points) to 8 s (bands at 235 k-points) on 4 vCPUs (AMD EPYC), summing to 20 s.", "r²SCAN+SOC single point with band energies, 5 runs (6 atoms, 128 k-points): from 8 s (bands at 76 k-points) to 13 s (bands at 166 k-points) on 16 vCPUs (Intel Xeon), summing to 54 s.", "r²SCAN+SOC single point with band energies, 2 runs (6 atoms, 128 k-points): 14 s (bands at 22 k-points) and 16 s (bands at 28 k-points) on 4 vCPUs (Intel Xeon).", "Gaussian-process model of a hybrid's correction to the bands, 4 runs: 1 to 2 s each on 4 vCPUs (AMD EPYC), summing to 7 s.", "HSE06+SOC single point with band energies, 3 runs (6 atoms, 80 k-points, light settings): from 14 s (bands at 28 k-points) to 42 s (bands at 20 k-points) on 16 vCPUs, summing to 86 s.", "BoltzTraP2, band interpolation and Boltzmann transport (6 atoms, 6 bands, 680 irreducible k-points): 13 s on 4 vCPUs (AMD EPYC).", "BoltzTraP2, band interpolation and search for valleys (6 atoms, 6 bands, 680 irreducible k-points): 10 s on 4 vCPUs (AMD EPYC).", "Together these used 44 vCPU-minutes."]}}